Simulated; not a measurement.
{"formula": "VO2F", "space_group": "P1", "property": "electric field gradients and quadrupole couplings", "method": {"name": "r²SCAN", "program": "dft", "known_error": "In our tests on 74 crystals, 83 quadrupole couplings of various elements lay typically 10% from the measured ones, and within 25% four times in five, though small ones can be far off."}, "notes": ["The gradients are for atoms at rest. Vzz is the tensor's principal value of largest size. A coupling is the size of eQVzz/h, for the isotope's tabulated quadrupole moment Q (Stone, IAEA, INDC(NDS)-0833, 2021). A site's number counts its element's sites in the structure's order.", "The remaining notes are on the crystal's structure and ground state.", "The gap in r²SCAN is typically 20 to 30% too narrow, by our tests."], "caution": "Some of these results are doubtful; see the notes after them.", "values": {"sites": {"V1": {"Vzz_1e21_V_per_m2": 8.78, "asymmetry": 0.85, "Vzz_axis": "at 89° to its shortest bond (to O)", "isotope": "51V", "quadrupole_coupling_size_MHz": 11.0, "highest_NQR_line_MHz": 2.18}, "V2": {"Vzz_1e21_V_per_m2": 7.08, "asymmetry": 0.85, "Vzz_axis": "at 86° to its shortest bond (to O)", "isotope": "51V", "quadrupole_coupling_size_MHz": 8.91, "highest_NQR_line_MHz": 1.76}, "V3": {"Vzz_1e21_V_per_m2": 9.0, "asymmetry": 0.87, "Vzz_axis": "at 90° to its shortest bond (to O)", "isotope": "51V", "quadrupole_coupling_size_MHz": 11.3, "highest_NQR_line_MHz": 2.23}, "V4": {"Vzz_1e21_V_per_m2": 3.83, "asymmetry": 0.91, "Vzz_axis": "at 66° to its shortest bond (to O)", "isotope": "51V", "quadrupole_coupling_size_MHz": 4.82, "highest_NQR_line_MHz": 0.939}, "V5": {"Vzz_1e21_V_per_m2": 8.52, "asymmetry": 0.72, "Vzz_axis": "at 89° to its shortest bond (to O)", "isotope": "51V", "quadrupole_coupling_size_MHz": 10.7, "highest_NQR_line_MHz": 2.17}, "V6": {"Vzz_1e21_V_per_m2": -6.38, "asymmetry": 0.52, "Vzz_axis": "at 40° to its shortest bond (to O)", "isotope": "51V", "quadrupole_coupling_size_MHz": 8.02, "highest_NQR_line_MHz": 1.67}, "O1": {"Vzz_1e21_V_per_m2": -5.28, "asymmetry": 0.52, "isotope": "17O", "quadrupole_coupling_size_MHz": 3.27, "highest_NQR_line_MHz": 0.935}, "O2": {"Vzz_1e21_V_per_m2": -4.04, "asymmetry": 0.98, "isotope": "17O", "quadrupole_coupling_size_MHz": 2.5, "highest_NQR_line_MHz": 0.663}, "O3": {"Vzz_1e21_V_per_m2": 2.84, "asymmetry": 0.85, "isotope": "17O", "quadrupole_coupling_size_MHz": 1.76, "highest_NQR_line_MHz": 0.476}, "O4": {"Vzz_1e21_V_per_m2": -5.86, "asymmetry": 0.28, "isotope": "17O", "quadrupole_coupling_size_MHz": 3.62, "highest_NQR_line_MHz": 1.07}, "O5": {"Vzz_1e21_V_per_m2": -4.2, "asymmetry": 0.64, "isotope": "17O", "quadrupole_coupling_size_MHz": 2.6, "highest_NQR_line_MHz": 0.729}, "O6": {"Vzz_1e21_V_per_m2": -4.06, "asymmetry": 0.7, "isotope": "17O", "quadrupole_coupling_size_MHz": 2.52, "highest_NQR_line_MHz": 0.7}, "O7": {"Vzz_1e21_V_per_m2": -1.4, "asymmetry": 0.26, "isotope": "17O", "quadrupole_coupling_size_MHz": 0.865, "highest_NQR_line_MHz": 0.256}, "O8": {"Vzz_1e21_V_per_m2": -4.45, "asymmetry": 0.87, "isotope": "17O", "quadrupole_coupling_size_MHz": 2.76, "highest_NQR_line_MHz": 0.745}, "O9": {"Vzz_1e21_V_per_m2": -5.33, "asymmetry": 0.55, "isotope": "17O", "quadrupole_coupling_size_MHz": 3.3, "highest_NQR_line_MHz": 0.94}, "O10": {"Vzz_1e21_V_per_m2": -5.93, "asymmetry": 0.29, "isotope": "17O", "quadrupole_coupling_size_MHz": 3.67, "highest_NQR_line_MHz": 1.08}, "O11": {"Vzz_1e21_V_per_m2": 3.61, "asymmetry": 0.7, "isotope": "17O", "quadrupole_coupling_size_MHz": 2.23, "highest_NQR_line_MHz": 0.62}, "O12": {"Vzz_1e21_V_per_m2": -4.43, "asymmetry": 0.53, "isotope": "17O", "quadrupole_coupling_size_MHz": 2.74, "highest_NQR_line_MHz": 0.783}, "F1": {"Vzz_1e21_V_per_m2": 13.1, "asymmetry": 0.21}, "F2": {"Vzz_1e21_V_per_m2": 12.5, "asymmetry": 0.08}, "F3": {"Vzz_1e21_V_per_m2": 13.3, "asymmetry": 0.17}, "F4": {"Vzz_1e21_V_per_m2": 12.9, "asymmetry": 0.25}, "F5": {"Vzz_1e21_V_per_m2": 12.6, "asymmetry": 0.27}, "F6": {"Vzz_1e21_V_per_m2": 10.9, "asymmetry": 0.25}}}, "structure": {"cell": {"a": 5.029, "b": 5.269, "c": 12.708, "alpha": 92.5, "beta": 88.25, "gamma": 119.33}, "sites": [["V", "1a", 0, 0, 0], ["V", "1a", 0.0458, 0.0121, 0.4985], ["V", "1a", 0.3524, 0.6684, 0.1659], ["V", "1a", 0.4066, 0.7288, 0.6725], ["V", "1a", 0.6704, 0.3415, 0.3348], ["V", "1a", 0.6945, 0.3294, 0.834], ["O", "1a", 0.0771, 0.5718, 0.2539], ["O", "1a", 0.1576, 0.9059, 0.088], ["O", "1a", 0.2176, 0.8434, 0.5336], ["O", "1a", 0.3037, 0.1867, 0.3712], ["O", "1a", 0.4319, 0.2441, 0.924], ["O", "1a", 0.4629, 0.0436, 0.7319], ["O", "1a", 0.5263, 0.5895, 0.7561], ["O", "1a", 0.5437, 0.5158, 0.2025], ["O", "1a", 0.6397, 0.8465, 0.0363], ["O", "1a", 0.7486, 0.8978, 0.5847], ["O", "1a", 0.8211, 0.2458, 0.4228], ["O", "1a", 0.9029, 0.1921, 0.8717], ["F", "1a", 0.1054, 0.3781, 0.0631], ["F", "1a", 0.2878, 0.3705, 0.5626], ["F", "1a", 0.6168, 0.0483, 0.2291], ["F", "1a", 0.7801, 0.7201, 0.3939], ["F", "1a", 0.9668, 0.7223, 0.8925], ["F", "1a", 0.9911, 0.5138, 0.6994]], "relaxed_in": "r²SCAN", "starting_structure": "a calculated one from the Materials Project"}, "ground_state": {"method": "r²SCAN", "program": "dft", "energy_above_hull_meV_per_atom": 36, "magnetic_order": "none"}, "notes_on_the_results": {"notes": ["By Löwdin's projections, V1's d orbitals hold 3.16 electrons, and dxy + dx²−y² − (dxz + dyz)/2 − dz² is +0.31, with z along the axis of Vzz; V3's d orbitals hold 3.16 electrons, and dxy + dx²−y² − (dxz + dyz)/2 − dz² is +0.31, with z along the axis of Vzz; V5's d orbitals hold 3.15 electrons, and dxy + dx²−y² − (dxz + dyz)/2 − dz² is +0.30, with z along the axis of Vzz. These counts move charge from anions to cations, so they compare only between sites with like neighbours, and to about 0.03 electron. A positive imbalance makes Vzz more positive, but uneven p orbitals, which aren't counted, often outweigh it.", "Where the asymmetry is near 1, Vzz's sign and axis say little.", "The remaining notes are on the crystal's structure and ground state.", "Another structure of this formula, one from the Materials Project in space group Cc, lies 32 meV per atom below the crystal."]}, "run_times": {"this_property": ["r²SCAN single point with electric field gradients (24 atoms, 140 k-points): 15 s on 16 vCPUs (AMD EPYC).", "r²SCAN single point (24 atoms, 140 k-points): 54 s on 16 vCPUs (Intel Xeon).", "Together these used 18 vCPU-minutes."]}}